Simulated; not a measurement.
{"formula": "Y3ZnIn2", "space_group": "P4/mmm", "property": "electric field gradients and quadrupole couplings", "method": {"name": "r²SCAN", "program": "dft", "known_error": "In our tests on 74 crystals, 83 quadrupole couplings of various elements lay typically 10% from the measured ones, and within 25% four times in five, though small ones can be far off."}, "notes": ["The gradients are for atoms at rest. Vzz is the tensor's principal value of largest size. A coupling is the size of eQVzz/h, for the isotope's tabulated quadrupole moment Q (Stone, IAEA, INDC(NDS)-0833, 2021). A site's number counts its element's sites in the structure's order.", "Spin–orbit coupling is left out, which can move the gradients at and beside In. In our tests it moved some heavy elements' by next to nothing, and Bi's in Bi₂Se₃ by over half."], "caution": "Some of these results are doubtful; see the notes after them.", "structure": {"cell": {"a": 3.637, "c": 11.4}, "sites": [["Y", "1a", 0, 0, 0], ["Y", "2g", 0, 0, 0.3499], ["Zn", "1d", 0.5, 0.5, 0.5], ["In", "2h", 0.5, 0.5, 0.1769]], "relaxed_in": "r²SCAN", "starting_structure": "a guess, made by putting other elements into a known structure and scaling its cell"}, "values": {"sites": {"Y1": {"Vzz_1e21_V_per_m2": -0.2, "asymmetry": 0.0}, "Y2": {"Vzz_1e21_V_per_m2": 1.35, "asymmetry": 0.0}, "Zn": {"Vzz_1e21_V_per_m2": 2.93, "asymmetry": 0.0, "isotope": "67Zn", "quadrupole_coupling_size_MHz": 8.64, "highest_NQR_line_MHz": 2.59}, "In": {"Vzz_1e21_V_per_m2": -5.86, "asymmetry": 0.0, "Vzz_axis": "along c", "isotope": "115In", "quadrupole_coupling_size_MHz": 109, "highest_NQR_line_MHz": 18.2}}}, "ground_state": {"method": "r²SCAN", "program": "dft", "energy_above_hull_meV_per_atom": 25, "magnetic_order": "none"}, "notes_on_the_results": {"notes": ["By Löwdin's projections, In's p orbital along the axis of Vzz holds 0.91 electrons, and the two across it 0.78 each on average. These counts move charge from anions to cations, so they compare only between sites with like neighbours, and to about 0.03 electron. In our tests an imbalance of under 0.2 electron followed the gradient poorly.", "At Y1, Y2 and Zn, a coarser mesh of k-points may change the gradient by up to a quarter, or by 0.04 × 10²¹ V/m² where it is small."]}, "run_times": {"this_property": ["r²SCAN single point with electric field gradients (6 atoms, 2,420 k-points): 9 s on 16 vCPUs (AMD EPYC).", "r²SCAN single point with electric field gradients (6 atoms, 1,296 k-points): 23 s on 4 vCPUs (Intel Xeon).", "r²SCAN single point (6 atoms, 588 k-points): 22 s on 4 vCPUs (Intel Xeon).", "Together these used 5.4 vCPU-minutes."]}}